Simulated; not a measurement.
{"formula": "Sr3Rh2Cu", "space_group": "R-3c", "property": "relaxed structure and formation energy", "method": {"name": "r²SCAN", "program": "dft", "known_error": "On alloys and other crystals with few anions or none in our tests, it missed measured formation enthalpies by 0.05 eV per atom and volumes by 1.5% on average. Its competing phases and elements may have used any of our builds. Put on one zero, their energies agreed within 0.13 meV per atom in nine of ten, but about one magnetic run in fifty ended in another state."}, "notes": ["A learned potential took the relaxation's first steps, and DFT finished it. No distortion of lower symmetry was looked for, except any that an order of spins or orbitals brings, so the crystal may be unstable against one.", "The hull is built from a list of measured and predicted phases of these elements, in the same method. Most of those were relaxed by a learned potential and then loosely by DFT, which in a few left the potential's cell as it was.", "In our tests the cohesive energies of 22 transition metals missed by 0.4 eV per atom on average, and a compound carries its elements' errors in proportion.", "The states at the Fermi level are averaged over about 0.1 eV.", "The formation energy is relative to fcc Sr (ferromagnetic in r²SCAN, unlike the real metal; the moments lower that metal by about 8 meV per Sr atom), fcc Rh and fcc Cu.", "Our list of phases has no other structure of this formula, so none was compared."], "values": {"formation_energy_eV_per_atom": -0.173, "energy_above_hull_meV_per_atom": 52, "cohesive_energy_eV_per_atom": 3.53, "band_gap_eV": 0.0, "states_at_fermi_level_per_eV_per_atom": 0.61, "unenhanced_sommerfeld_coefficient_mJ_per_K2_per_mol_of_atoms": 1.43, "density_g_per_cm3": 5.49, "volume_Å3_per_atom": 26.83, "magnetic_order": "none", "dimensions_of_bonding": 3, "is_polar": false, "nearest_neighbours_Å": {"Rh–Cu": 2.44, "Sr–Rh": 3.1}, "neighbours": {"Sr": "4 Rh (2 at 3.10 and 2 at 3.15 Å), 2 Cu at 3.17 Å and 6 Sr (2 at 3.76 and 4 at 3.83 Å)", "Rh": "1 Cu at 2.44 Å, 1 Rh at 2.57 Å (Cu–Rh–Rh 180°) and 6 Sr (3 at 3.10 and 3 at 3.15 Å)", "Cu": "2 Rh at 2.44 Å (180° apart) and 6 Sr at 3.17 Å"}, "lowest_mixture_of_other_formulas": [{"formula": "Sr2RhCu", "space_group": "R3m", "share_of_atoms": 0.667, "formation_energy_eV_per_atom": -0.218, "structure_is_from": "OQMD"}, {"formula": "SrRh2", "space_group": "Fd-3m", "share_of_atoms": 0.188, "formation_energy_eV_per_atom": -0.278, "structure_is_from": "the Materials Project"}, {"formula": "Sr5Rh2", "space_group": "C2/c", "share_of_atoms": 0.146, "formation_energy_eV_per_atom": -0.195, "structure_is_from": "Alexandria"}], "energy_above_that_mixture_meV_per_atom": 52}, "structure": {"cell": {"a": 8.646, "c": 14.92}, "sites": [["Sr", "18e", 0.3266, 0, 0.25], ["Rh", "12c", 0, 0, 0.1638], ["Cu", "6b", 0, 0, 0]], "relaxed_in": "r²SCAN", "before_relaxation": {"source": "a calculated one from the Alexandria database", "space_group": "R-3c", "cell": {"a": 8.666, "c": 15.253}, "sites": [["Sr", "18e", 0.3258, 0, 0.25], ["Rh", "12c", 0, 0, 0.1636], ["Cu", "6b", 0, 0, 0]]}}, "notes_on_the_results": {"notes": ["No lower state came from starting with parallel or opposed spins. The first, coarse run had moments, which died in the relaxation."]}, "run_times": {"relaxation_and_ground_state": ["The learned potential PET-MAD, first guess at the structure, which DFT may not use (12 atoms): 12 s on 4 vCPUs (AMD EPYC).", "r²SCAN single point, 10 runs (12 atoms): from 12 s (5×5×5 k-mesh, light settings) to 36 s (5×5×5 k-mesh, spin-polarised, light settings) on 4 vCPUs (Intel Xeon), summing to 3.6 min.", "r²SCAN single point, 3 runs (spin-polarised, light settings): from 8 s (12 atoms, 5×5×5 k-mesh) to 26 s (24 atoms, 4×4×4 k-mesh) on 16 vCPUs (AMD EPYC), summing to 58 s.", "r²SCAN relaxation, 2 runs (12 atoms, 175 k-points, spin-polarised, 4 steps): 15 to 28 s each on 16 vCPUs.", "r²SCAN single point with band energies (12 atoms, 175 k-points, bands at 95 k-points): 43 s on 16 vCPUs (Intel Xeon).", "Together these used 54 vCPU-minutes."]}}